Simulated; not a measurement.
{"formula": "GdBe13", "space_group": "Fm-3c", "property": "surface energy and work function", "of": {"face": "(1 1 0)", "termination": "Be, with 2 Be at 0.24 Å beneath it as cut"}, "method": {"name": "r²SCAN on a slab", "program": "dft", "known_error": "In our r²SCAN tests on four faces of Fe and Ni, work functions were 0.25 to 1.0 eV too low, and Fe's mean surface energy matched measurement; other magnets' are untested."}, "notes": ["The slab was started in the crystal's magnetic order, and no other was tried at the face.", "The surface stress is rough: in our test on one face of a metal, it went from 0.8 to 1.9 N/m with the mesh and the thickness.", "The moments are sizes, for each element's outermost atoms, however deep those lie. Each is within a sphere whose radius is about 0.4 of its atom's shortest bond, so a change in that bond at the face changes the value by that alone.", "The cut breaks 54.2 Be–Be (2.14 to 2.32 Å) and 21.7 Gd–Be (3.01 Å) bonds per nm², for the two new faces together.", "The slab is bare and stoichiometric. A learned potential (PET-OMat, with Tb for Gd) chose its cut and starting positions, from which r²SCAN relaxed it. A reconstruction may have been missed, and no other thickness was tried.", "The remaining notes are on the crystal's structure and ground state.", "r²SCAN can choose the wrong magnetic order in a metal."], "structure": {"cell": {"a": 10.217}, "sites": [["Gd", "8a", 0.25, 0.25, 0.25], ["Be", "8b", 0, 0, 0], ["Be", "96i", 0, 0.1136, 0.1763]], "relaxed_in": "r²SCAN", "starting_structure": "a calculated one from the Materials Project", "slab": {"atoms": 112, "thickness_A": 14.4, "surface_cell": {"a": 7.22, "b": 10.22, "gamma": 90.0}}}, "values": {"surface_energy_J_per_m2": 2.53, "work_function_eV": 5.15, "tensile_surface_stress_averaged_over_directions_N_per_m": 0.6, "outer_atoms_move_out_from_slab_middle_A": {"Be": -0.19}, "moment_within_spheres_of_topmost_atoms_μB": {"Gd": 7.08}, "their_moment_within_spheres_in_the_crystal_μB": {"Gd": 7.09}}, "ground_state": {"method": "r²SCAN", "program": "dft", "energy_above_hull_meV_per_atom": 0, "magnetic_order": "antiferromagnetic"}, "notes_on_the_results": {"notes": ["Another cut of this face gives 2.52 J/m²."]}, "run_times": {"this_property": ["The learned potential PET-OMat, first guess at the structure, which DFT may not use (56 atoms): 10 s on 4 vCPUs (AMD EPYC).", "The learned potential PET-OMat, screening and relaxations of candidate slabs, 6 runs: from 10 s (at most 96 atoms) to 3.5 min (at most 200 atoms, 5 faces) on 16 vCPUs (AMD EPYC), summing to 7.3 min.", "r²SCAN relaxation in a fixed cell, 5 runs (112 atoms, spin-polarised, cell with vacuum): from 77 s (25 k-points, 4 steps) to 4.0 min (20 k-points, 6 steps) on 16 vCPUs (AMD EPYC), summing to 13 min.", "r²SCAN single point, 8 runs (spin-polarised): from 39 s (56 atoms, 448 k-points) to 6.4 min (112 atoms, 48 k-points, cell with vacuum) on 16 vCPUs (AMD EPYC), summing to 21 min.", "Together these used 11 vCPU-hours.", "These runs were for 5 cuts of its faces together."]}}